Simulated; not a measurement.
{"formula": "Y4SnC2Bi", "space_group": "P-6m2", "property": "optical response and colour of a metal", "method": {"name": "r²SCAN", "program": "dft", "known_error": "In our tests on 21 metals, its reflectance near 633 nm missed the measured one by 4 percentage points in the median, but by 19 to 28 in copper, TiN and AuAl₂, and in an earlier test by 38 in VN."}, "notes": ["The spectrum is that of independent particles, without local fields or spin–orbit coupling. The free electrons' damping isn't calculated, but taken as 0.1 eV. The transitions between bands are smeared by 0.1 eV, and their lifetimes, which would smooth peaks and dips, are left out.", "The lowest plasmon is taken as the first energy at which ε₁ rises through zero with an ε₂ under 2, or under 5 if that zero is sharp. The strongest peak of energy loss can lie far higher. Over 8 eV ε₁ often grazes zero, so the plasmon can be many eV wide, and another zero could have counted. Its energy hasn't been tested against measurement."], "structure": {"cell": {"a": 3.668, "c": 15.548}, "sites": [["Y", "2g", 0, 0, 0.335], ["Y", "2h", "1/3", "2/3", 0.1641], ["Sn", "1a", 0, 0, 0], ["C", "2i", "2/3", "1/3", 0.2517], ["Bi", "1d", "1/3", "2/3", 0.5]], "relaxed_in": "r²SCAN", "starting_structure": "a calculated one from the Open Quantum Materials Database"}, "values": {"unscreened_plasma_energy_of_free_electrons_eV": 4.18, "least_unscreened_plasma_energy_over_polarisations_eV": 0.71, "polarisation_of_plasmon_and_onset": "across c", "lowest_plasmon_eV": 13.73, "interband_onset_eV": null, "reflectance_percent": {"450 nm": 44, "550 nm": 52, "633 nm": 55, "650 nm": 54}, "permittivity_at_633_nm": {"ε1": -0.96, "ε2": 14}, "interband_ε2": {"0.5 eV": 7.5, "0.75 eV": 28, "1 eV": 9.8, "1.25 eV": 16, "1.5 eV": 19, "2 eV": 14, "3 eV": 7.8, "5 eV": 7.7}, "plasmonic_quality_−ε1/ε2_at_633_nm": 0.07, "colour_CIELAB": {"L*": 77, "a*": 2, "b*": 8, "C*": 8}, "sunlight_absorbed_by_an_opaque_piece_percent": 48, "daylight_through_a_10_nm_film_percent": 33, "width_of_hyperbolic_range_eV": 0.26, "absorption_of_a_small_sphere_in_water_um2_per_um3": {"400 to 700 nm": 23, "700 to 1350 nm": 5.8}, "mean_interband_ε2_from_800_to_2500_nm": 17}, "ground_state": {"method": "r²SCAN", "program": "dft", "energy_above_hull_meV_per_atom": 95, "magnetic_order": "none"}, "notes_on_the_results": {"notes": ["A reflectance is a flat surface's at normal incidence, and the colour is that of its mirror reflection in daylight. They and ε are means over polarisations. The film is free-standing, and the sunlight is AM1.5G. The sphere is far smaller than the wavelength, and a value for a range is a mean over photon energy.", "The crystal is so anisotropic that the film is calculated from the whole tensor of ε, and not from its mean. The film's value is the daylight that passes through flat grains which are much wider than the wavelength, averaged over all their orientations, for unpolarised light that falls face on. A single crystal 10 nm thick would pass 31 to 37%, depending on its orientation. A film whose grains are far smaller than its thickness would pass 34%, by Bruggeman's effective medium. We haven't tested either model of the grains against a measured film, and grains of a size between them can give a value outside both.", "The free electrons' plasma energy is 4.18 eV (5.1 across c and 0.7 along c). The plasmon is given for light polarised across c, where the crystal conducts best. That polarisation's ε₁ first rises through zero at 1.29 eV, but with an ε₂ of 20 that is too damped to count as a plasmon. The lowest zero that is sharp, or has little loss, is the plasmon at 13.73 eV.", "Up to 8 eV, the mean ε₂ of the transitions between bands has local peaks of 32 at 0.7 eV, 19 at 1.4 eV and 9.7 at 4.7 eV. For light polarised across c, the ε₂ of the transitions between bands is already over 1 at 0.3 eV, the lowest energy that is looked at, so no onset is given. A clear window, in which it stays under 1 just above the plasmon, is looked for only where the plasmon lies under 5 eV.", "At 633 nm, by axis, ε is −8.3 + 16i across c and 14 + 10i along c. Depending on the polarisation, it reflects 62% across c and 39% along c, a contrast of 23 points.", "Between 0.5 and 5 eV, a small sphere of it in water absorbs with its most prominent peak at 3.09 eV, where its cross-section for each volume is 39 μm² per μm³ and ε is −1.2 + 5.7i for the polarisation that absorbs most. By 5 eV that cross-section has risen further, to 63. The sphere's plasmon needs ε₁ near −3.5 and a small ε₂.", "From 0.3 eV, the lowest energy that is looked at, to 0.56 eV the crystal is hyperbolic: ε₁ is negative for one polarisation and positive for another, and in both larger in size than ε₂. The loss matters least at 0.44 eV, where ε is −92 + 33i across c and 17 + 11i along c. Its upper end is set by the negative ε₁, and just beyond it ε is −30 + 30i across c. The next widest such range is from 0.78 to 0.98 eV."]}, "run_times": {"this_property": ["r²SCAN single point with independent-particle optics (8 atoms, 432 k-points, 114 bands, k·p interpolation between the k-points): 2.3 min on 4 vCPUs (Intel Xeon)."]}}